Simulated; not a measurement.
{"formula": "Nb5W5Mo2", "space_group": "C2/m", "property": "orbital make-up of the electronic states", "method": {"name": "r²SCAN, with Löwdin's projections of the states", "program": "our DFT code", "known_error": "In our tests on 61 crystals, our DFT code and VASP agreed within 0.05 eV on a centre and 1 point on a share nine times in ten, but another choice of orbitals often changes a share by 10 to 60% of itself, and typically moves a centre by 0.1 eV, or by 0.3 for an early metal's d and 0.7 for a metal's p."}, "notes": ["Our DFT code projects the states on free atoms' orbitals, made orthogonal by Löwdin's method, and our own script averages over energy, so counts and shares are approximate.", "A shell's centre is the mean energy of the middle 80% of its filled states, over all its element's atoms, and its marks are the means around their 10% and 90% points. Its count includes its share of the bonds, so a formally empty shell has one too.", "Energies are from the Fermi level, and states are counted down to −17 eV. A shell may have gaps between its marks, so its centre is a mean and needn't be a level. Weight in a distant band can pull a mark far out, and the centre too.", "Densities of states are of both spins, and are converged to about 5%, except beside narrow peaks and in dips. Those at the Fermi level are averaged over about 0.1 eV, so beside a steep edge they take in its tail.", "The rest of the states lies in shells that aren't named, such as most elements' outer s, or in no orbital, as between the atoms. Most metals' empty p shells aren't projected on, so their neighbours' counts and shares take in part of that weight.", "These states are calculated without spin–orbit coupling, which would split W 5d."], "values": {"filled_shells": {"Nb 4d": {"electrons_per_atom": 4.2, "centre_eV": -2.17, "lower_mark_eV": -4.3, "upper_mark_eV": -0.6}, "W 5d": {"electrons_per_atom": 4.9, "centre_eV": -2.35, "lower_mark_eV": -4.1, "upper_mark_eV": -0.7}, "Mo 4d": {"electrons_per_atom": 5.2, "centre_eV": -2.3, "lower_mark_eV": -4.2, "upper_mark_eV": -0.7}}, "states_at_the_fermi_level_per_eV_per_atom": 0.49, "mean_states_per_eV_per_atom_in_ranges_from_the_fermi_level": {"−1.5 to 0 eV": 1.13, "−0.3 to 0 eV": 0.59, "0 to 0.3 eV": 0.45, "0 to 1.5 eV": 0.49}, "shares_at_the_fermi_level_percent": {"Nb 4d": 38, "W 5d": 29, "Mo 4d": 12, "the rest": 21}, "states_at_the_fermi_level_per_eV_per_atom_of_its_element": {"Nb 4d": 0.45, "W 5d": 0.34, "Mo 4d": 0.36}}, "structure": {"cell": {"a": 9.66, "b": 4.546, "c": 9.614, "beta": 109.34}, "sites": [["Nb", "2a", 0, 0, 0], ["Nb", "4i", 0.1639, 0, 0.5001], ["Nb", "4i", 0.2526, 0, 0.2487], ["W", "2d", 0, 0.5, 0.5], ["W", "4i", 0.3317, 0, 0.9966], ["W", "4i", 0.421, 0, 0.7523], ["Mo", "4i", 0.0837, 0, 0.7533]], "relaxed_in": "r²SCAN", "starting_structure": "a calculated one from the Alexandria database"}, "ground_state": {"method": "r²SCAN", "program": "our DFT code", "energy_above_hull_meV_per_atom": 11, "magnetic_order": "none"}, "notes_on_the_results": {"notes": ["Within 1.5 eV of the Fermi level the density of states, per eV and atom and averaged over about 0.1 eV, is highest (1.58) at −1.00 eV. It stays above half of that from −2.73 to −0.33 eV, which reaches beyond those 1.5 eV. Within 1.5 eV of the Fermi level it is lowest (0.39) at +0.40 eV."]}, "run_times": {"this_property": ["Our DFT code, r²SCAN single point with density of states (12 atoms, 9×9×9 k-mesh, 17×17×17 k-mesh for the density of states): 2.1 min on 16 vCPUs (AMD EPYC)."]}}